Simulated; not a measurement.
{"series": "Ti(N(CH3)2)2Cl2* + Al(CH3)2Cl* → Ti(N(CH3)2)2Cl* + Al(CH3)2Cl2*, on the clean faces of conductors", "what_changes": "the face", "about": "These values are gathered from the members' own records, and the series may have further members that aren't given here. A pair of members is compared in the methods that have both. The methods disagree on it if two put it in opposite orders, each by more than any stated margin, and it's otherwise too close to tell if one is within that margin. Signs are counted likewise. A percentage is null where the mean size is within the margin. Agreement between methods doesn't show that they're right.", "quantities": [{"quantity": "the reaction's energy, in eV", "methods_and_checks": ["Plane-wave PAW DFT. rev-vdW-DF2 made the structures and vibrations, from starts that learned potentials proposed, and r²SCAN+rVV10, optB88-vdW and RPBE are single points on those structures. optB88-vdW is close kin to rev-vdW-DF2, so their agreement shows little, and RPBE has no dispersion, so it binds large fragments too weakly. A star marks what is adsorbed. Each fragment is alone in its cell on a clean face, where a film that grows is crowded and rough. Energies are electronic, with no zero-point energy unless they say so. Against 9 binding energies of H, O and small molecules on Ru, Rh and Ir, derived from measurements, the mean absolute error was 0.33 eV (29% of the mean size) in rev-vdW-DF2, 0.49 (43%) in r²SCAN+rVV10, 0.33 (29%) in optB88-vdW and 0.29 (25%) in RPBE. In rev-vdW-DF2, all of them were too strong. RPBE's error is mostly that of NH₃ and two alkanes, which it binds too weakly or not at all. In rev-vdW-DF2, 7 differences between them of over 0.2 eV (0.61 on average) were 25% off, and 100% had the right sign. So rev-vdW-DF2 missed our pass mark (0.2 eV and 25%, with differences under 50% off and 85% right in sign). Trends between faces are barely tested. No measured case had a halogen, a precursor or a large ligand, or was on Mo or a compound. In all 26 whole reactions that were checked against tabulated enthalpies (of metal halides, carbonyls and RuO₄), all four methods put the way from the gaseous precursor to the film too far uphill, by a mean 1.6 to 1.9 eV a molecule (47% to 57% of the mean size). Their spread doesn't show this error, and how it's shared among the steps is unknown."], "members": [{"member": "Al₃Ti(110)", "rev-vdW-DF2": 0.03, "r²SCAN+rVV10": 0.03, "optB88-vdW": -0.1, "RPBE": -0.52}, {"member": "γ-TiAl(110)", "rev-vdW-DF2": 0.28, "r²SCAN+rVV10": 0.4, "optB88-vdW": 0.15, "RPBE": -0.2}]}, {"quantity": "the barrier, as the rise from the reactants to the highest of them, the top and the products, in eV"}]}